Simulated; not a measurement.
{"formula": "LaTiGe3", "space_group": "P6_3/mmc", "property": "phonon spectrum", "method": {"name": "harmonic phonons by finite displacements in r²SCAN", "program": "The DFT code for the forces and phonopy 4.13 for the interpolation, with our own scripts for the force constants and sums", "known_error": "In our tests on crystals that r²SCAN makes metals without moments, the entropy at 298 K was typically 2% from the measured one and at worst 13% too low (13 crystals), the highest optical frequency at Γ, without any longitudinal shift, typically 4% and at worst 14% (14), and the zone's boundary wasn't tested."}, "notes": ["The force constants are from frozen waves at 4 distinct wavevectors, on a superlattice that is at least 11 Å across.", "The electrons are smeared by 0.15 eV, which weakens any anomaly that comes from the Fermi surface.", "The sums over the modes are given whether or not the crystal survives to each temperature, and leave out anharmonicity, thermal expansion and the electrons' part.", "The k-points can move a metal's low modes far: in our tests a denser mesh raised one by half in one metal, and made a large imaginary one real in another.", "An instability that the Fermi surface causes between the calculated wavevectors could be missed, as could a weak one to a uniform strain.", "The Debye temperature is that of a Debye spectrum with the same mean frequency, and can lie far from the usual one, which rests on the sound waves.", "The dispersion's lines are in the reciprocal axes of the conventional cell, and run from Γ up to the wave that doubles the primitive cell. A point with * is interpolated, which is least sure for the lowest branches, and can make a real mode imaginary."], "structure": {"cell": {"a": 6.298, "c": 5.945}, "sites": [["La", "2c", "1/3", "2/3", 0.25], ["Ti", "2a", 0, 0, 0], ["Ge", "6h", 0.8024, 0.6048, 0.25]], "relaxed_in": "r²SCAN", "starting_structure": "a calculated one from the Materials Project"}, "values": {"has_imaginary_modes": false, "highest_frequency_cm-1": 292, "optical_frequencies_at_gamma_cm-1": [78, 78, 81, 120, 127, 127, 133, 133, 136, 137, 137, 149, 162, 164, 164, 188, 188, 205, 205, 224, 226, 256, 267, 267, 273, 273, 289], "frequencies_at_zone_boundary_cm-1": {"M": [64, 73, 79, 85, 94, 103, 109, 114, 132, 133, 140, 140, 141, 144, 150, 153, 160, 164, 171, 182, 188, 195, 197, 220, 247, 263, 265, 275, 283, 291], "A": [70, 70, 70, 70, 94, 94, 120, 120, 120, 120, 122, 122, 141, 141, 157, 157, 157, 157, 194, 194, 194, 194, 230, 230, 273, 273, 273, 273, 286, 286], "L": [80, 80, 99, 99, 105, 105, 118, 118, 118, 118, 125, 125, 141, 141, 154, 154, 154, 154, 182, 182, 184, 184, 212, 212, 267, 267, 274, 274, 281, 281]}, "dispersion_cm-1": {"(ζ, 0, 0)": {"ζ = 0": [0, 0, 0, 78, 78, 81, 120, 127, 127, 133, 133, 136, 137, 137, 149, 162, 164, 164, 188, 188, 205, 205, 224, 226, 256, 267, 267, 273, 273, 289], "ζ = 1/4*": [44, 47, 76, 76, 83, 95, 108, 119, 128, 132, 134, 137, 138, 140, 149, 155, 161, 165, 184, 185, 192, 197, 222, 229, 243, 265, 266, 274, 280, 290], "ζ = 1/2": [64, 73, 79, 85, 94, 103, 109, 114, 132, 133, 140, 140, 141, 144, 150, 153, 160, 164, 171, 182, 188, 195, 197, 220, 247, 263, 265, 275, 283, 291]}, "(ζ, ζ, 0)": {"ζ = 0": [0, 0, 0, 78, 78, 81, 120, 127, 127, 133, 133, 136, 137, 137, 149, 162, 164, 164, 188, 188, 205, 205, 224, 226, 256, 267, 267, 273, 273, 289], "ζ = 1/3*": [69, 69, 86, 93, 99, 101, 101, 128, 128, 133, 133, 142, 142, 148, 150, 150, 159, 162, 174, 174, 177, 198, 220, 223, 223, 264, 264, 281, 281, 291], "ζ = 1/2": [64, 73, 79, 85, 94, 103, 109, 114, 132, 133, 140, 140, 141, 144, 150, 153, 160, 164, 171, 182, 188, 195, 197, 220, 247, 263, 265, 275, 283, 291]}, "(0, 0, ζ)": {"ζ = 0": [0, 0, 0, 78, 78, 81, 120, 127, 127, 133, 133, 136, 137, 137, 149, 162, 164, 164, 188, 188, 205, 205, 224, 226, 256, 267, 267, 273, 273, 289], "ζ = 1/4*": [42, 42, 68, 77, 77, 83, 114, 120, 120, 130, 130, 137, 144, 144, 146, 152, 164, 164, 189, 189, 200, 200, 228, 228, 267, 270, 270, 274, 274, 291], "ζ = 1/2": [70, 70, 70, 70, 94, 94, 120, 120, 120, 120, 122, 122, 141, 141, 157, 157, 157, 157, 194, 194, 194, 194, 230, 230, 273, 273, 273, 273, 286, 286]}}, "density_of_states": {"bin_width_cm-1": 20, "percent_of_modes": [0, 0, 1, 6, 10, 9, 15, 14, 5, 11, 3, 4, 2, 13, 5]}, "mean_frequency_cm-1": 165, "mean_frequency_by_element_cm-1": {"La": 106, "Ti": 240, "Ge": 161}, "debye_temperature_of_the_mean_frequency_K": 317, "widest_gap_cm-1": 6, "branch_groups": [{"branches": 18, "range_cm-1": [0, 165], "kinetic_energy_percent": {"Ge": 64, "La": 31}}, {"branches": 12, "range_cm-1": [171, 292], "kinetic_energy_percent": {"Ge": 54, "Ti": 43}}], "zero_point_energy_meV_per_atom": 30.8, "vibrational_free_energy_meV_per_atom": {"50 K": 30, "100 K": 27, "200 K": 8, "298 K": -22, "600 K": -155, "1000 K": -392}, "vibrational_entropy_J_per_K_mol_atoms": {"50 K": 3.0, "100 K": 10.9, "200 K": 24.3, "298 K": 33.4, "600 K": 50.3, "1000 K": 62.9}, "isochoric_heat_capacity_J_per_K_mol_atoms": {"50 K": 7.0, "100 K": 15.9, "200 K": 21.9, "298 K": 23.5, "600 K": 24.6, "1000 K": 24.8}, "isochoric_specific_heat_at_298_K_J_per_g_K": 0.29, "mean_on_site_force_constant_N_per_m": {"La": 100, "Ti": 171, "Ge": 122}, "rms_displacement_along_one_axis_at_298_K_Å": {"La": 0.079, "Ti": 0.067, "Ge": 0.077}, "rms_displacement_along_one_axis_at_0_K_Å": {"La": 0.036, "Ti": 0.041, "Ge": 0.04}, "rms_displacement_by_axis_at_298_K_Å": {"La": {"c": 0.083, "perpendicular to c": 0.077}, "Ti": {"c": 0.066, "perpendicular to c": 0.068}, "Ge": {"c": 0.086, "perpendicular to c": 0.073}}}, "ground_state": {"method": "r²SCAN", "program": "dft", "energy_above_hull_meV_per_atom": 0, "magnetic_order": "none"}, "notes_on_the_results": {"notes": ["The zone's boundary is listed only where a wave doubles the cell. The softest mode there has 55% of its kinetic energy on La and 41% on Ge, and moves the atoms mostly along c. La moves furthest."]}, "run_times": {"this_property": ["r²SCAN single point (10 atoms, 640 k-points): 21 s on 4 vCPUs (AMD EPYC).", "r²SCAN single point, 19 runs: from 34 s (10 atoms, 640 k-points) to 2.3 min (20 atoms, 320 k-points) on 16 vCPUs (AMD EPYC), summing to 27 min.", "phonopy, phonon spectrum and thermal properties from given force constants (10 atoms): 3 s on 4 vCPUs (AMD EPYC).", "phonopy, phonon density of states from given force constants (10 atoms): 3 s on 4 vCPUs (AMD EPYC).", "phonopy, phonon dispersion from given force constants (10 atoms): 2 s on 4 vCPUs (AMD EPYC).", "Together these used 7.3 vCPU-hours."]}}